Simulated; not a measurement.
{"series": "Core levels after a step on bare Cu(111): MoO₂Cl₂ loses one Cl after another, the first as it arrives from the gas", "what_changes": "the number of ligands already lost", "about": "These values are gathered from the members' own records, and the series may have further members that aren't given here. A pair of members is compared in the methods that have both. The methods disagree on it if two put it in opposite orders, each by more than any stated margin, and it's otherwise too close to tell if one is within that margin. Signs are counted likewise. A percentage is null where the mean size is within the margin. Agreement between methods doesn't show that they're right.", "quantities": [{"quantity": "Mo 3d5/2 binding energy from the Fermi level, in eV", "methods_and_checks": ["Plane-wave PAW DFT in VASP 6.6.1, as the difference of total energies with and without a core hole, corrected on a surface for the hole's periodic images. Each functional takes the same structure, which r²SCAN+rVV10 in our DFT code relaxed, mostly from a learned potential's proposal. Each element's binding energies are tied to one measured line, so the functionals' agreement on their size shows little, and it's their changes between members that test them. The runs have a frozen core, and on our test molecules r²SCAN's 2p shifts of Al, Si, P and S were on average 6 to 7% larger than all-electron PySCF's, by up to 0.6 eV, and some metals' were off by as large a share or more. A small shift whose initial- and final-state parts nearly cancel can be off by a larger one. A member with unlike atoms of an element gives the sort that its note names. Unless the quantity names an element, that atom can be of another element from one member to the next, as the one that binds comes first. Outside metals each face has its own zero, its vacuum level, so a change of binding energy between faces includes that of their potentials, and spectra wouldn't show it as it stands. Members can differ in their site and coverage, and their own records have the known errors."], "members": [{"member": "0", "note": "3d5/2 of Mo in ClMoO2, bonded to 2 O and Cl, and to Cu of the surface; its sort is unchecked against measurements", "r²SCAN": 229.56, "RPBE": 229.39, "PBEsol": 229.37}, {"member": "1", "note": "3d5/2 of Mo in MoO2, bonded to 2 O, and to 3 Cu of the surface; its own record has a doubt; its sort is unchecked against measurements", "r²SCAN": 228.65, "RPBE": 228.51, "PBEsol": 228.49}], "agreement": {"margin": 0.1, "all methods": {"on_each_member's_sign": {"agree": 2, "disagree": 0}, "on_each_pair's_order": {"agree": 1, "disagree": 0}}, "RPBE against r²SCAN": {"on_each_member's_sign": {"agree": 2, "disagree": 0}, "on_each_pair's_order": {"agree": 1, "disagree": 0}, "mean_difference": -0.155, "mean_absolute_difference_as_percent_of_the_mean_size": 0.1, "mean_absolute_difference_in_changes_between_members_as_percent_of_their_mean_size": 3.3}, "PBEsol against r²SCAN": {"on_each_member's_sign": {"agree": 2, "disagree": 0}, "on_each_pair's_order": {"agree": 1, "disagree": 0}, "mean_difference": -0.175, "mean_absolute_difference_as_percent_of_the_mean_size": 0.1, "mean_absolute_difference_in_changes_between_members_as_percent_of_their_mean_size": 3.3}}}, {"quantity": "Cl 2p3/2 binding energy from the Fermi level, in eV", "methods_and_checks": ["Plane-wave PAW DFT in VASP 6.6.1, as the difference of total energies with and without a core hole, corrected on a surface for the hole's periodic images. Each functional takes the same structure, which r²SCAN+rVV10 in our DFT code relaxed, mostly from a learned potential's proposal. Each element's binding energies are tied to one measured line, so the functionals' agreement on their size shows little, and it's their changes between members that test them. The runs have a frozen core, and on our test molecules r²SCAN's 2p shifts of Al, Si, P and S were on average 6 to 7% larger than all-electron PySCF's, by up to 0.6 eV, and some metals' were off by as large a share or more. A small shift whose initial- and final-state parts nearly cancel can be off by a larger one. A member with unlike atoms of an element gives the sort that its note names. Unless the quantity names an element, that atom can be of another element from one member to the next, as the one that binds comes first. Outside metals each face has its own zero, its vacuum level, so a change of binding energy between faces includes that of their potentials, and spectra wouldn't show it as it stands. Members can differ in their site and coverage, and their own records have the known errors."], "members": [{"member": "0", "note": "2p3/2 of Cl, bonded to 3 Cu of the surface; its sort is unchecked against measurements", "r²SCAN": 198.3, "RPBE": 198.37, "PBEsol": 198.38}, {"member": "1", "note": "2p3/2 of Cl, bonded to 3 Cu of the surface; its sort is unchecked against measurements", "r²SCAN": 198.21, "RPBE": 198.29, "PBEsol": 198.3}], "agreement": {"margin": 0.1, "all methods": {"on_each_member's_sign": {"agree": 2, "disagree": 0}, "on_each_pair's_order": {"agree": 0, "disagree": 0, "too_close_to_tell": 1}}, "RPBE against r²SCAN": {"on_each_member's_sign": {"agree": 2, "disagree": 0}, "on_each_pair's_order": {"agree": 0, "disagree": 0, "too_close_to_tell": 1}, "mean_difference": 0.075, "mean_absolute_difference_as_percent_of_the_mean_size": 0.0, "mean_absolute_difference_in_changes_between_members_as_percent_of_their_mean_size": null}, "PBEsol against r²SCAN": {"on_each_member's_sign": {"agree": 2, "disagree": 0}, "on_each_pair's_order": {"agree": 0, "disagree": 0, "too_close_to_tell": 1}, "mean_difference": 0.085, "mean_absolute_difference_as_percent_of_the_mean_size": 0.0, "mean_absolute_difference_in_changes_between_members_as_percent_of_their_mean_size": null}}}, {"quantity": "O 1s binding energy from the Fermi level, in eV", "methods_and_checks": ["Plane-wave PAW DFT in VASP 6.6.1, as the difference of total energies with and without a core hole, corrected on a surface for the hole's periodic images. Each functional takes the same structure, which r²SCAN+rVV10 in our DFT code relaxed, mostly from a learned potential's proposal. Each element's binding energies are tied to one measured line, so the functionals' agreement on their size shows little, and it's their changes between members that test them. The runs have a frozen core, and on our test molecules r²SCAN's 2p shifts of Al, Si, P and S were on average 6 to 7% larger than all-electron PySCF's, by up to 0.6 eV, and some metals' were off by as large a share or more. A small shift whose initial- and final-state parts nearly cancel can be off by a larger one. A member with unlike atoms of an element gives the sort that its note names. Unless the quantity names an element, that atom can be of another element from one member to the next, as the one that binds comes first. Outside metals each face has its own zero, its vacuum level, so a change of binding energy between faces includes that of their potentials, and spectra wouldn't show it as it stands. Members can differ in their site and coverage, and their own records have the known errors."], "members": [{"member": "0", "note": "1s of O in ClMoO2, bonded to Mo, and to Cu of the surface; its sort is unchecked against measurements", "r²SCAN": 530.05, "RPBE": 530.08, "PBEsol": 530.25}, {"member": "1", "note": "1s of O in MoO2, bonded to Mo, and to Cu of the surface; its sort is unchecked against measurements", "r²SCAN": 529.4, "RPBE": 529.52, "PBEsol": 529.71}], "agreement": {"margin": 0.1, "all methods": {"on_each_member's_sign": {"agree": 2, "disagree": 0}, "on_each_pair's_order": {"agree": 1, "disagree": 0}}, "RPBE against r²SCAN": {"on_each_member's_sign": {"agree": 2, "disagree": 0}, "on_each_pair's_order": {"agree": 1, "disagree": 0}, "mean_difference": 0.075, "mean_absolute_difference_as_percent_of_the_mean_size": 0.0, "mean_absolute_difference_in_changes_between_members_as_percent_of_their_mean_size": 13.8}, "PBEsol against r²SCAN": {"on_each_member's_sign": {"agree": 2, "disagree": 0}, "on_each_pair's_order": {"agree": 1, "disagree": 0}, "mean_difference": 0.255, "mean_absolute_difference_as_percent_of_the_mean_size": 0.0, "mean_absolute_difference_in_changes_between_members_as_percent_of_their_mean_size": 16.9}}}, {"quantity": "shift from the substrate's own line, of a surface atom that the species has changed, in eV", "methods_and_checks": ["Plane-wave PAW DFT in VASP 6.6.1, as the difference of total energies with and without a core hole, corrected on a surface for the hole's periodic images. Each functional takes the same structure, which r²SCAN+rVV10 in our DFT code relaxed, mostly from a learned potential's proposal. Each element's binding energies are tied to one measured line, so the functionals' agreement on their size shows little, and it's their changes between members that test them. The runs have a frozen core, and on our test molecules r²SCAN's 2p shifts of Al, Si, P and S were on average 6 to 7% larger than all-electron PySCF's, by up to 0.6 eV, and some metals' were off by as large a share or more. A small shift whose initial- and final-state parts nearly cancel can be off by a larger one. A member with unlike atoms of an element gives the sort that its note names. Unless the quantity names an element, that atom can be of another element from one member to the next, as the one that binds comes first. Outside metals each face has its own zero, its vacuum level, so a change of binding energy between faces includes that of their potentials, and spectra wouldn't show it as it stands. Members can differ in their site and coverage, and their own records have the known errors."], "members": [{"member": "0", "note": "2p3/2 of surface Cu bonded to 9 Cu, and to O of the species; its sort is unchecked against measurements", "r²SCAN": -0.13, "RPBE": -0.13, "PBEsol": -0.12}, {"member": "1", "note": "2p3/2 of surface Cu bonded to 9 Cu, and to O of the species; its sort is unchecked against measurements", "r²SCAN": -0.33, "RPBE": -0.33, "PBEsol": -0.32}], "agreement": {"margin": 0.1, "all methods": {"on_each_member's_sign": {"agree": 2, "disagree": 0}, "on_each_pair's_order": {"agree": 1, "disagree": 0}}, "RPBE against r²SCAN": {"on_each_member's_sign": {"agree": 2, "disagree": 0}, "on_each_pair's_order": {"agree": 1, "disagree": 0}, "mean_difference": 0.0, "mean_absolute_difference_as_percent_of_the_mean_size": 0.0, "mean_absolute_difference_in_changes_between_members_as_percent_of_their_mean_size": 0.0}, "PBEsol against r²SCAN": {"on_each_member's_sign": {"agree": 2, "disagree": 0}, "on_each_pair's_order": {"agree": 1, "disagree": 0}, "mean_difference": 0.01, "mean_absolute_difference_as_percent_of_the_mean_size": 4.3, "mean_absolute_difference_in_changes_between_members_as_percent_of_their_mean_size": 0.0}}}]}